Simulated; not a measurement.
{"fragment": "Al(C2H5)Cl2", "formula": "AlC2H5Cl2", "face": "θ-CuAl₂(101)", "about": "Part of a network of reactions for the thermal atomic layer deposition of CuAl2 on itself. The slab was cut from the crystal at rev-vdW-DF2's lattice (a = 6.044, c = 4.870 Å), and is 6.3 Å thick, with its lowest 42% of atoms held and Al and Cu outermost. In rev-vdW-DF2 its surface energy is 20% above that of the lowest face that was tried, (001), at chemical potentials midway between those of the film's equilibria with its two neighbouring solids. In rev-vdW-DF2's tests of this slab with Cl, CO and an adatom, a finer k-mesh than the energies' moved an energy of adsorption by up to 0.03 eV (2.5%), a wider cell (where the site was the same) by 0.01 eV (1.1%), and more held layers by 0.11 eV (10.4%), where the percentages are of those energies' mean size. By rev-vdW-DF2's static energies this ending would take up more Al even at the film's Al-poor limit, so a lone fragment here binds to a face that would probably be partly covered. The film is taken to be this form of the crystal, though it may grow in another, or be amorphous.", "method": "Plane-wave PAW DFT. rev-vdW-DF2 made the structures and vibrations, from starts that learned potentials proposed, and r²SCAN+rVV10, optB88-vdW and RPBE are single points on those structures. optB88-vdW is close kin to rev-vdW-DF2, so their agreement shows little, and RPBE has no dispersion, so it binds large fragments too weakly. A star marks what is adsorbed. Each fragment is alone in its cell on a clean face, where a film that grows is crowded and rough. Energies are electronic, with no zero-point energy unless they say so. The slab is Al48Cu24, with its lowest 30 atoms held, in a cell of 1.41 nm² by 25 Å, with a dipole correction. Its k-mesh is 2×2 shifted for structures and 3×3 shifted for energies, which are extrapolated from a Gaussian smearing of 0.2 eV. Each energy had a search for lower electronic states. rev-vdW-DF2's also tested for a magnet, and the other methods have spin only where it found one. Free molecules and solids were relaxed in rev-vdW-DF2 too, in cells and meshes of their own, and each method has one cutoff for them and the slab. Atoms count as bonded within 1.22 times the sum of their covalent radii plus 0.1 Å, and hollows of different stacking aren't told apart. Wavenumbers are with the slab held still, so by the reduced mass the stretch of a bond to one of its atoms is too low, by up to about half where that atom is much the lighter.", "search": "The learned potential PET-MAD relaxed 112 starts, which were made by docking it at random sites. It then tried 96 changes to the lowest. Another learned potential relaxed 144 more starts. DFT relaxed 5 of the proposed structures.", "known_errors": ["Against 9 binding energies of H, O and small molecules on Ru, Rh and Ir, derived from measurements, the mean absolute error was 0.33 eV (29% of the mean size) in rev-vdW-DF2, 0.49 (43%) in r²SCAN+rVV10, 0.33 (29%) in optB88-vdW and 0.29 (25%) in RPBE. In rev-vdW-DF2, all of them were too strong. RPBE's error is mostly that of NH₃ and two alkanes, which it binds too weakly or not at all. In rev-vdW-DF2, 7 differences between them of over 0.2 eV (0.61 on average) were 25% off, and 100% had the right sign. So rev-vdW-DF2 missed our pass mark (0.2 eV and 25%, with differences under 50% off and 85% right in sign). Trends between faces are barely tested. No measured case had a halogen, a precursor or a large ligand, or was on Mo or a compound.", "In all 26 whole reactions that were checked against tabulated enthalpies (of metal halides, carbonyls and RuO₄), all four methods put the way from the gaseous precursor to the film too far uphill, by a mean 1.6 to 1.9 eV a molecule (47% to 57% of the mean size). Their spread doesn't show this error, and how it's shared among the steps is unknown.", "A random 75 early fragments were searched again, about three times as hard and from another seed. In rev-vdW-DF2 that found a state over 0.1 eV lower (3% of a mean formation energy) in 6 of them, by at most 0.8 eV. The larger ones among them had had about 50 to 65 starts on PET-MAD, where later ones have 112."], "first_starts_that_became_something_else_on_PET-MAD": {"AlCl2* + C2H5*": 3, "Al(C2H5)Cl* + Cl*": 2, "AlCl* + C2H5* + Cl*": 1}, "adsorption_energy_eV": {"reaction": "Al(C2H5)Cl2(g) → Al(C2H5)Cl2*", "rev-vdW-DF2": -1.5, "r²SCAN+rVV10": -1.72, "optB88-vdW": -1.54, "RPBE": -0.54, "range": "1.18 eV, 89% of their mean size (0.22 eV without RPBE)", "signs": "agree"}, "formation_energy_eV": {"reaction": "Al(solid) + 2 CH4(g) + 2 HCl(g) → Al(C2H5)Cl2* + 2.5 H2(g)", "rev-vdW-DF2": -2.26, "r²SCAN+rVV10": -2.38, "optB88-vdW": -2.55, "RPBE": -1.03, "range": "1.52 eV, 74% of their mean size (0.29 eV without RPBE)", "signs": "agree"}, "desorption": {"about": "Whole, by detailed balance with an ideal gas, assuming that every collision sticks with no barrier, on 15 sites a nm². It may react sooner. The adsorbate's atoms vibrate harmonically on a rigid slab, with imaginary modes and those under 50 cm⁻¹ raised to that, which understates the entropy of what is loosely bound.", "°C": [200, 300, 400], "rev-vdW-DF2_zero_point_change_on_adsorbing_eV": 0.0, "free_energy_of_adsorption_at_10_Pa_eV": {"rev-vdW-DF2": [-0.18, 0.09, 0.35], "r²SCAN+rVV10": [-0.39, -0.13, 0.13], "optB88-vdW": [-0.22, 0.04, 0.31], "RPBE": [0.79, 1.05, 1.31]}, "log10_rate_constant_per_s": {"rev-vdW-DF2": [2.0, 4.6, 6.4], "r²SCAN+rVV10": [-0.3, 2.7, 4.8], "optB88-vdW": [1.5, 4.2, 6.1], "RPBE": [12.2, 13.1, 13.6], "range": [12.5, 10.4, 8.8], "range_without_RPBE": [2.3, 1.9, 1.6]}}, "in_rev-vdW-DF2": {"bonded": "Al to 1 Al and 1 Cu; Cl to 1 Al (×2)", "bonds_to_the_slab_Å": {"Al1–Cu(s)": [2.38], "Al1–Al(s)": [2.98], "Cl9–Al(s)": [2.31], "Cl10–Al(s)": [2.68]}, "own_bonds_Å": {"Al1–C2": 1.96, "C2–C5": 1.53, "Al1–Cl9": 2.43, "Al1–Cl10": 2.25}, "bader_charge_e": -0.31, "bader_charges_e": {"Al1": 2.09, "C2": -0.66, "C5": 0.03, "Cl9": -0.86, "Cl10": -0.85}, "work_function_eV": {"clean": 4.6, "with_it": 4.58}, "d_band_centre_of_the_bonded_atoms_when_clean_eV": -3.3, "largest_move_of_a_slab_atom_Å": 0.25, "wavenumbers_cm-1": "39 46 49 64 82 99 112 126 165 215 232 248 276 376 599 613 896 930 983 1163 1208 1361 1389 1436 1452 2910 2916 2951 2968 2981", "poses_and_their_eV_above_it_on_the_structures_mesh": [["Al to 1 Al and 1 Cu; Cl to 1 Al (×2)", 0.0], ["Al to 1 Al and 1 Cu; Cl to 1 Al", 0.01]], "structure_Å": "Al1 0.00 0.00 1.97; C2 0.10 1.24 3.49; H3 -0.92 1.63 3.67; H4 0.37 0.65 4.39; C5 1.08 2.40 3.28; H6 1.10 3.08 4.15; H7 2.11 2.04 3.13; H8 0.82 3.00 2.40; Cl9 2.05 -1.30 2.14; Cl10 -1.45 -1.70 2.20; Cu(s) -0.04 0.41 -0.37; Al(s) 1.67 -1.30 -0.13; Al(s) -1.14 -1.92 -0.45"}, "run_times": ["a search for a fragment's poses with the learned potential PET-MAD (82 atoms): 543 s on 16 vCPUs (AMD EPYC).", "relaxations with a learned potential, and not DFT (82 atoms): 28 s on one shared H100.", "rev-vdW-DF2 relaxation of a slab, 6 runs (72 to 82 atoms): 53 to 354 s each on 16 vCPUs (AMD EPYC, Intel Xeon).", "rev-vdW-DF2 single point on a slab, with a search for lower electronic states, 4 runs (72 to 82 atoms): 18 to 295 s each on 16 vCPUs (AMD EPYC, Intel Xeon).", "r²SCAN+rVV10 single point on a slab, with a search for lower electronic states, 2 runs (72 to 82 atoms): 322 s each on 16 vCPUs (Intel Xeon).", "optB88-vdW single point on a slab, with a search for lower electronic states, 2 runs (72 to 82 atoms): 32 to 94 s each on 16 vCPUs (AMD EPYC, Intel Xeon).", "RPBE single point on a slab, with a search for lower electronic states, 2 runs (72 to 82 atoms): 27 to 28 s each on 16 vCPUs (AMD EPYC).", "rev-vdW-DF2 force constants of an adsorbate by finite differences in the DFT code, 2 runs (82 atoms): 388 to 796 s each on 16 vCPUs (AMD EPYC, Intel Xeon)."]}